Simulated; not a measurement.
{"material": "amorphous SiO₂/largely crystalline HfO₂ with an oxide layer of 50% Ba and 50% Nb", "family": "dipole layers between amorphous silica and largely crystalline hafnia", "design": {"dopant": "Ba", "codopant": "Nb", "share": 50}, "added_cations_1e14_per_cm2": {"Ba": 3.63, "Nb": 3.63}, "method": "Learned potentials made this structure. NEP89 quenched the two films, and PET-MAD relaxed them, and then, with every mass set to 25 u, melted the middle of the stack at 5000 K, held it at 3200 K for 4.5 ps, cooled it to 1400 K in 9 ps and then to 100 K, and relaxed it. r²SCAN at 500 eV (PAW, Γ point, dipole correction) then relaxed it for up to 12 steps, towards 0.12 eV/Å. Atoms tagged 0 stayed where the potentials put them, and those tagged 2 moved as one body. The undoped stacks' and crystalline oxides' values were calculated beforehand in the DFT code, with the same PAW files. A threshold shift is the vacuum step of a blank, which is the same stack with a layer of HfO₂, less this stack's.", "check_against_measurements": "This method missed its check: for six elements, differences between mean shifts were 0.32 V off, where 0.25 was allowed and predicting no change gives 0.44. That supports a large change's direction, and not its size. The other quantities are unchecked. No measured shift was compared for Ba. No measured shift was compared for Nb.", "limits": "There is no silicon channel, gate metal or fixed charge, and the layer was put at the interface by hand. The potentials have no explicit long-range electrostatics. PET-MAD's energies favour large dipoles more than r²SCAN's do, so it probably exaggerates differences between layers. The slab's free faces can set its gap. The melt's height is fixed by an assumed volume for each oxide, which the added thickness mostly repeats.", "note": "This is one small glass. Its step scatters from glass to glass by 0.6 to 1.2 V, depending on the layer, so only the mean of many is a prediction. A state's shares are as the DFT code divides it among the atoms, and another division would give other shares.", "zero_of_the_shifts": "The blank only adds HfO₂ to HfO₂, which should shift nothing, yet its vacuum step lies 0.26 ± 0.05 V from that of the stack with no layer, for an unknown cause. So the zero of these shifts is unsure by about that much, and those from the blank were mostly more negative than the measured ones.", "threshold_shift_of_all_cells_V": {"mean": -0.804, "standard_error": 0.074, "cells": 128, "mean_from_the_stack_with_no_layer": -0.539}, "r2SCAN": {"vacuum_step_hafnia_less_silica_eV": -0.842, "slab_gap_eV": 3.767, "highest_filled_state_shares": {"O": 0.95, "Si": 0.0, "Hf": 0.04, "Nb": 0.0, "Ba": 0.0}, "lowest_empty_state_shares": {"O": 0.33, "Si": 0.0, "Hf": 0.05, "Nb": 0.62, "Ba": 0.01}, "threshold_shift_V": -0.509, "largest_force_left_eV_per_angstrom": 0.648, "dopants": {"Ba": {"effective_coordination_number": 4.98, "oxygen_bond_angstrom": 2.685, "share_of_its_oxygens_on_Si": 0.33, "share_of_its_oxygens_on_Hf": 0.39}, "Nb": {"effective_coordination_number": 4.47, "oxygen_bond_angstrom": 1.925, "share_of_its_oxygens_on_Si": 0.15, "share_of_its_oxygens_on_Hf": 0.6}}, "Si_O_Si_bridges": 46, "oxygens_on_one_Si": 5, "O_O_bonds": 0}, "structure_from_the_learned_potentials": {"cell_angstrom": [10.5, 10.5, 30.0], "elements": "O O O O Si O O Si O Si O Si O O O O O Si Si O O Si Si Si O Si O O O Si O O O Si Si O O O Si O Si O O Si O Si O O Si O O O O O Si O O O O O O Si O Si Si O O O Si O O Si O O Hf O O O O O Hf O Hf Hf O O O Hf Hf O Hf Hf O O Hf Hf O O O O O O O O O Hf O O Hf Hf O O O O O O O Hf O O O Hf Hf Hf O Hf Hf O O O Hf O O O Hf O O O Hf O Hf O Hf O O Nb O Nb O Nb Nb Ba O Ba O O O Ba Ba O O O O O O O", "tags": "1110101011001110101010100111111101010000011100000000000110011100111100011122121222121121222221111111221212212122121121211121112222122112211121221111111111111111111111", "positions_angstrom": [[2.483, 5.869, 11.746], [7.633, 8.21, 9.951], [7.519, 1.797, 12.452], [5.884, 2.443, 5.769], [0.846, 1.579, 11.981], [0.564, 1.267, 5.684], [6.258, 3.093, 10.362], [8.22, 1.629, 8.569], [8.784, 5.957, 9.626], [3.653, 5.368, 10.704], [4.979, 0.571, 7.535], [3.121, 4.092, 7.952], [2.267, 1.433, 12.672], [0.348, 9.335, 9.995], [1.031, 8.089, 12.164], [8.508, 2.124, 5.53], [6.282, 8.754, 12.335], [9.2, 8.319, 6.146], [1.397, 8.328, 9.256], [8.0, 7.351, 5.54], [5.41, 0.813, 10.155], [5.835, 0.018, 8.788], [7.526, 8.132, 11.606], [1.862, 1.843, 9.046], [3.276, 1.653, 5.9], [4.313, 7.851, 9.294], [8.599, 1.947, 10.083], [3.089, 5.053, 9.229], [10.279, 5.75, 11.846], [1.085, 6.601, 11.444], [8.381, 4.07, 11.62], [1.018, 6.866, 9.841], [7.012, 6.582, 7.817], [8.782, 5.596, 11.214], [3.934, 6.487, 6.439], [2.94, 8.656, 9.763], [9.583, 1.3, 7.766], [5.411, 6.386, 5.745], [4.66, 1.943, 6.719], [0.157, 7.94, 5.497], [6.974, 6.236, 6.216], [8.981, 8.757, 12.026], [3.3, 2.025, 9.922], [7.627, 2.73, 11.084], [1.915, 0.639, 7.955], [9.534, 1.0, 6.162], [1.792, 3.168, 8.084], [2.84, 7.321, 5.58], [8.152, 7.243, 8.778], [7.395, 0.229, 8.381], [2.162, 9.77, 5.694], [4.149, 7.168, 7.881], [7.429, 4.682, 5.898], [3.195, 5.057, 6.664], [1.643, 8.293, 6.077], [0.104, 0.143, 12.278], [4.591, 6.728, 10.451], [9.048, 9.944, 5.895], [7.467, 2.858, 7.811], [7.707, 6.529, 11.979], [4.247, 4.014, 11.252], [6.167, 2.111, 13.433], [4.41, 3.12, 7.808], [1.981, 0.748, 6.309], [4.739, 2.439, 10.726], [0.84, 1.781, 10.321], [5.419, 8.989, 9.1], [10.397, 2.641, 12.852], [7.337, 3.072, 6.203], [9.196, 7.953, 7.749], [1.437, 8.235, 7.674], [10.446, 9.222, 11.594], [9.356, 8.678, 18.8], [0.471, 8.707, 20.898], [2.288, 0.537, 24.075], [0.536, 6.936, 24.499], [2.313, 1.587, 19.075], [2.292, 9.784, 22.491], [7.474, 0.654, 20.614], [5.789, 9.791, 22.487], [9.288, 0.538, 24.073], [5.789, 7.264, 22.688], [9.244, 10.041, 20.321], [5.788, 0.541, 24.072], [2.695, 4.628, 15.539], [0.446, 0.645, 20.28], [5.788, 2.014, 22.682], [7.501, 2.143, 19.227], [7.54, 8.378, 22.971], [7.539, 4.495, 24.444], [5.788, 5.79, 24.076], [0.54, 3.123, 22.973], [4.04, 4.495, 24.448], [8.927, 3.611, 18.595], [7.534, 7.228, 19.034], [0.346, 2.124, 18.599], [7.065, 9.688, 16.273], [5.802, 8.606, 18.745], [4.047, 5.948, 20.674], [7.616, 3.343, 20.865], [0.539, 4.493, 24.444], [9.289, 7.259, 22.678], [0.55, 3.404, 20.631], [7.542, 6.938, 24.498], [7.539, 8.592, 20.752], [7.54, 3.128, 22.97], [2.289, 7.256, 22.685], [9.46, 6.167, 18.976], [4.037, 8.376, 22.975], [9.369, 4.731, 20.433], [7.539, 9.746, 24.446], [0.537, 9.743, 24.442], [5.823, 3.342, 18.935], [2.289, 2.006, 22.683], [3.994, 3.376, 20.827], [4.212, 0.703, 20.196], [4.037, 6.936, 24.503], [5.737, 4.795, 20.383], [9.29, 2.009, 22.683], [7.939, 6.524, 17.059], [3.193, 4.022, 18.49], [2.327, 4.709, 20.408], [4.038, 3.127, 22.973], [4.056, 7.362, 19.155], [7.554, 5.843, 20.538], [2.293, 10.262, 20.329], [2.288, 5.787, 24.076], [5.788, 4.542, 22.489], [4.038, 1.686, 24.499], [4.04, 9.745, 24.448], [9.557, 5.207, 17.097], [7.538, 1.688, 24.497], [9.286, 9.787, 22.488], [2.227, 8.829, 18.953], [5.829, 9.917, 20.289], [9.29, 4.536, 22.487], [0.539, 1.685, 24.502], [0.556, 5.942, 20.811], [0.571, 7.442, 19.37], [4.105, 8.704, 20.807], [9.288, 5.789, 24.07], [9.061, 0.963, 18.643], [0.54, 8.373, 22.97], [2.291, 4.535, 22.492], [6.846, 3.446, 14.086], [2.328, 5.356, 17.114], [0.659, 1.258, 16.918], [5.598, 0.261, 16.4], [4.947, 1.964, 12.367], [8.852, 3.035, 14.019], [4.129, 2.216, 18.813], [5.841, 7.258, 15.717], [2.217, 6.28, 19.078], [2.246, 2.172, 15.154], [8.864, 1.614, 15.026], [5.714, 1.118, 14.624], [5.754, 6.163, 18.844], [9.613, 9.891, 16.383], [4.063, 9.918, 12.128], [9.364, 4.37, 15.23], [0.652, 6.478, 16.921], [4.374, 9.541, 16.043], [6.024, 0.843, 18.402], [4.172, 1.798, 16.999], [3.708, 6.708, 17.136], [0.752, 4.042, 17.696]]}, "structure_after_r2SCAN": {"cell_angstrom": [10.5, 10.5, 30.0], "elements": "O O O O Si O O Si O Si O Si O O O O O Si Si O O Si Si Si O Si O O O Si O O O Si Si O O O Si O Si O O Si O Si O O Si O O O O O Si O O O O O O Si O Si Si O O O Si O O Si O O Hf O O O O O Hf O Hf Hf O O O Hf Hf O Hf Hf O O Hf Hf O O O O O O O O O Hf O O Hf Hf O O O O O O O Hf O O O Hf Hf Hf O Hf Hf O O O Hf O O O Hf O O O Hf O Hf O Hf O O Nb O Nb O Nb Nb Ba O Ba O O O Ba Ba O O O O O O O", "tags": "1110101011001110101010100111111101010000011100000000000110011100111100011122121222121121222221111111221212212122121121211121112222122112211121221111111111111111111111", "positions_angstrom": [[2.533, 5.872, 11.739], [7.626, 8.2, 9.948], [7.589, 1.824, 12.345], [5.884, 2.443, 5.769], [0.865, 1.511, 11.904], [0.564, 1.267, 5.684], [6.248, 3.09, 10.316], [8.22, 1.629, 8.569], [8.829, 5.976, 9.596], [3.695, 5.362, 10.691], [4.979, 0.571, 7.535], [3.121, 4.092, 7.952], [2.316, 1.311, 12.5], [0.389, 9.336, 9.987], [1.042, 8.068, 12.172], [8.508, 2.124, 5.53], [6.349, 8.642, 12.381], [9.2, 8.319, 6.146], [1.446, 8.328, 9.253], [8.0, 7.351, 5.54], [5.408, 0.816, 10.149], [5.835, 0.018, 8.788], [7.575, 8.095, 11.583], [1.862, 1.843, 9.046], [3.276, 1.653, 5.9], [4.342, 7.853, 9.296], [8.639, 1.973, 10.05], [3.1, 5.049, 9.23], [10.339, 5.723, 11.802], [1.139, 6.596, 11.431], [8.432, 4.077, 11.522], [1.052, 6.87, 9.835], [7.012, 6.582, 7.817], [8.856, 5.598, 11.168], [3.934, 6.487, 6.439], [2.974, 8.642, 9.765], [9.583, 1.3, 7.766], [5.411, 6.386, 5.745], [4.66, 1.943, 6.719], [0.157, 7.94, 5.497], [6.974, 6.236, 6.216], [9.016, 8.734, 11.984], [3.292, 2.044, 9.903], [7.637, 2.762, 10.997], [1.915, 0.639, 7.955], [9.534, 1.0, 6.162], [1.792, 3.168, 8.084], [2.84, 7.321, 5.58], [8.152, 7.243, 8.778], [7.395, 0.229, 8.381], [2.162, 9.77, 5.694], [4.149, 7.168, 7.881], [7.429, 4.682, 5.898], [3.195, 5.057, 6.664], [1.643, 8.293, 6.077], [0.094, 0.108, 12.299], [4.646, 6.707, 10.429], [9.048, 9.944, 5.895], [7.467, 2.858, 7.811], [7.775, 6.5, 11.965], [4.256, 3.997, 11.245], [6.266, 2.165, 13.327], [4.41, 3.12, 7.808], [1.981, 0.748, 6.309], [4.728, 2.405, 10.707], [0.807, 1.72, 10.268], [5.451, 8.981, 9.066], [10.477, 2.629, 12.716], [7.337, 3.072, 6.203], [9.196, 7.953, 7.749], [1.437, 8.235, 7.674], [10.486, 9.198, 11.569], [9.808, 9.027, 17.974], [0.918, 9.109, 20.078], [2.732, 0.932, 23.247], [0.98, 7.331, 23.672], [2.71, 2.005, 18.424], [2.736, 10.179, 21.663], [7.936, 1.068, 19.87], [6.233, 10.186, 21.66], [9.732, 0.933, 23.245], [6.233, 7.659, 21.86], [9.659, 10.424, 19.494], [6.232, 0.936, 23.244], [3.352, 5.062, 14.722], [0.843, 1.027, 19.5], [6.232, 2.409, 21.854], [7.947, 2.522, 18.429], [7.984, 8.773, 22.143], [7.983, 4.891, 23.616], [6.232, 6.186, 23.248], [0.984, 3.518, 22.145], [4.484, 4.89, 23.62], [9.442, 3.965, 17.802], [8.059, 7.578, 18.173], [0.773, 2.448, 17.789], [7.482, 9.59, 15.64], [5.951, 9.215, 17.788], [4.466, 6.33, 19.825], [8.059, 3.746, 20.037], [0.983, 4.888, 23.617], [9.733, 7.654, 21.851], [1.004, 3.803, 19.796], [7.986, 7.333, 23.67], [7.903, 8.986, 19.836], [7.984, 3.523, 22.143], [2.733, 7.652, 21.857], [9.944, 6.528, 18.153], [4.482, 8.771, 22.147], [9.827, 5.104, 19.622], [7.983, 10.141, 23.618], [0.981, 10.138, 23.614], [6.258, 3.742, 18.096], [2.733, 2.402, 21.856], [4.457, 3.792, 20.024], [4.614, 1.108, 19.504], [4.481, 7.331, 23.675], [6.177, 5.21, 19.544], [9.734, 2.405, 21.856], [8.373, 6.788, 16.28], [3.628, 4.34, 17.644], [2.782, 5.057, 19.579], [4.482, 3.522, 22.145], [4.424, 7.771, 18.338], [8.03, 6.226, 19.679], [2.7, 10.661, 19.544], [2.732, 6.182, 23.249], [6.232, 4.937, 21.662], [4.482, 2.082, 23.671], [4.484, 10.14, 23.62], [10.032, 5.537, 16.328], [7.982, 2.083, 23.669], [9.73, 10.182, 21.66], [2.674, 9.202, 18.156], [6.248, 10.356, 19.506], [9.734, 4.931, 21.659], [0.983, 2.08, 23.675], [0.999, 6.344, 20.018], [1.022, 7.822, 18.584], [4.556, 9.083, 20.01], [9.732, 6.184, 23.243], [9.485, 1.301, 17.858], [0.984, 8.768, 22.142], [2.735, 4.93, 21.664], [6.849, 3.588, 13.85], [2.784, 5.716, 16.277], [1.146, 1.467, 16.194], [5.952, -0.083, 16.068], [4.967, 1.978, 12.355], [8.904, 3.201, 13.75], [4.574, 2.53, 18.05], [6.246, 6.946, 14.811], [2.618, 6.611, 18.234], [2.727, 2.603, 14.596], [8.897, 2.021, 15.034], [6.048, 1.08, 14.444], [6.211, 6.69, 18.075], [10.03, 10.176, 15.525], [4.19, 9.903, 12.603], [9.459, 4.772, 14.526], [1.106, 6.788, 16.028], [4.717, 9.389, 15.246], [6.47, 1.207, 17.775], [4.445, 1.746, 16.421], [4.166, 7.02, 16.38], [1.226, 4.286, 16.68]]}, "run_times": ["melt and quench of 2 cells with the learned potential PET-MAD, 64 runs (166 atoms): 2,887 to 5,037 s each on 4 vCPUs (AMD EPYC, Intel Xeon).", "r²SCAN relaxation, 128 runs (166 atoms): 111 to 1,310 s each on 16 vCPUs (AMD EPYC, Intel Xeon).", "HSE06 single point, 4 runs (166 atoms): 377 to 458 s each on 16 vCPUs (AMD EPYC)."]}